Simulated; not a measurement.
{"formula": "C15H15Cl2N5OPd", "space_group": "P-1", "property": "Bader charges", "method": {"name": "r²SCAN+rVV10, with Bader's analysis of the density", "program": "our DFT code", "known_error": "In our tests on over 100 crystals, our DFT code's and VASP's mean charges of an element differed by 0.01 e in the median, and by about 0.3 e at most, in perchlorates, where our DFT code's match a calculation with all the electrons."}, "notes": ["Sites are numbered by element in the order of the structure's list, and are given only where an element's atoms differ by 0.05 e or more.", "A Bader charge is not an oxidation state: in a salt it's usually smaller, and in an alloy it also counts how the atoms share the space.", "Our own script averages the atoms' charges, and gives any maximum of the density on a bond between two like atoms of a non-metal or metalloid to those atoms.", "The remaining notes are on the crystal's structure and ground state.", "In a crystal of molecules, the gap in r²SCAN+rVV10 was typically 35 to 45% narrower than by G₀W₀ in our tests."], "structure": {"cell": {"a": 7.481, "b": 9.057, "c": 12.914, "alpha": 94.75, "beta": 98.04, "gamma": 105.71}, "sites": [["Pd", "2i", 0.2464, 0.3958, 0.0084], ["C", "2i", 0.0817, 0.9605, 0.6595], ["C", "2i", 0.1431, 0.897, 0.5693], ["C", "2i", 0.1656, 0.7437, 0.2291], ["C", "2i", 0.1811, 0.6048, 0.1829], ["C", "2i", 0.1837, 0.867, 0.1707], ["C", "2i", 0.2201, 0.8498, 0.0686], ["C", "2i", 0.2296, 0.4487, 0.515], ["C", "2i", 0.2334, 0.5106, 0.7071], ["C", "2i", 0.2403, 0.7096, 0.028], ["C", "2i", 0.279, 0.3653, 0.434], ["C", "2i", 0.285, 0.4239, 0.6177], ["C", "2i", 0.2898, 0.6824, 0.9245], ["C", "2i", 0.3494, 0.812, 0.8629], ["C", "2i", 0.3806, 0.262, 0.4591], ["C", "2i", 0.431, 0.2464, 0.5647], ["O", "2i", 0.1217, 0.5868, 0.6958], ["N", "2i", 0.1913, 0.8481, 0.496], ["N", "2i", 0.2175, 0.5883, 0.0851], ["N", "2i", 0.2894, 0.54, 0.8981], ["N", "2i", 0.3292, 0.495, 0.8027], ["N", "2i", 0.3847, 0.3256, 0.643], ["H", "2i", -0.023, 0.0186, 0.6323], ["H", "2i", 0.0189, 0.8676, 0.7036], ["H", "2i", 0.1394, 0.7525, 0.3095], ["H", "2i", 0.1532, 0.5325, 0.4998], ["H", "2i", 0.1621, 0.5032, 0.2231], ["H", "2i", 0.1685, 0.9766, 0.2023], ["H", "2i", 0.1999, 0.0449, 0.7109], ["H", "2i", 0.2388, 0.3801, 0.3525], ["H", "2i", 0.2305, 0.944, 0.0211], ["H", "2i", 0.2267, 0.8438, 0.827], ["H", "2i", 0.3822, 0.4022, 0.8026], ["H", "2i", 0.4411, 0.9117, 0.9161], ["H", "2i", 0.4254, 0.7821, 0.8023], ["H", "2i", 0.4229, 0.1951, 0.3984], ["H", "2i", 0.4869, 0.8316, 0.4134], ["Cl", "2i", 0.1893, 0.2484, 0.1434], ["Cl", "2i", 0.295, 0.1921, 0.9087]], "relaxed_in": "r²SCAN+rVV10", "starting_structure": "a measured one from the Crystallography Open Database"}, "values": {"mean_charges_e": {"Pd": 0.77, "C": 0.35, "O": -1.21, "N": -1.1, "H": 0.13, "Cl": -0.56}, "charges_of_unlike_sites_e": {"C1": 0.04, "C2": 0.96, "C3": -0.01, "C4": 0.52, "C5": 0.0, "C6": 0.01, "C7": -0.01, "C8": 1.49, "C9": 0.5, "C10": -0.02, "C11": 0.54, "C12": 0.65, "C13": 0.0, "C14": -0.04, "C15": 0.58, "N1": -1.34, "N2": -1.26, "N3": -0.79, "N4": -0.83, "N5": -1.3, "H1": 0.1, "H2": 0.11, "H3": 0.11, "H4": 0.11, "H5": 0.14, "H6": 0.1, "H7": 0.12, "H8": 0.09, "H9": 0.13, "H10": 0.09, "H11": 0.51, "H12": 0.06, "H13": 0.07, "H14": 0.07, "H15": 0.09}, "mean_basin_volumes_Å3": {"Pd": 17.9, "C": 9.7, "O": 17.5, "N": 14.7, "H": 5.8, "Cl": 30.7}}, "ground_state": {"method": "r²SCAN+rVV10", "program": "our DFT code", "energy_above_hull_meV_per_atom": 260, "magnetic_order": "none"}, "notes_on_the_results": {"notes": ["The basins leave out 2% of the cell, where the density is under 0.001 electrons per bohr³.", "The remaining notes are on the crystal's structure and ground state.", "Its volume ends 8% smaller than in the measured structure from which it began. The calculation leaves out thermal and zero-point expansion."]}, "run_times": {"this_property": ["Our DFT code, r²SCAN+rVV10 single point with Bader charges (78 atoms, 60 k-points): 65 s on 16 vCPUs (Intel Xeon)."]}}